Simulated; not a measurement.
{"formula": "Ta", "space_group": "P4_2/mnm", "property": "vacancy", "of": {"defect": "Ta vacancy", "site": ["Ta", "8i", 0.0675, 0.7392, 0], "charge": 0}, "method": {"name": "r²SCAN supercell, relaxed in a fixed cell", "program": "dft", "known_error": "In 25 pure metals the vacancy's energy was 0.3 eV from the measured one on average and up to 1.1 eV off; no alloy or metallic compound was checked, and of magnetic compounds only two oxides, whose O vacancies were 0.3 and 0.9 eV too high."}, "notes": ["It is in a supercell of 60 atoms that repeats every 10.6 Å.", "An element's sites are numbered in the order in which the structure lists them.", "The values leave out spin–orbit coupling."], "values": {"formation_energy_with_its_atom_put_in_its_element_eV": 3.28, "the_same_with_no_atom_moved_eV": 3.85, "formation_energy_with_its_atom_put_in_this_form_of_it_eV": 3.27, "element_as": "bcc Ta (space group Im-3m)", "change_of_net_moment_muB": 0.0}, "measured": ["Measured on Ta (Im-3m): vacancy formation energy 2.8 eV (monovacancy formation enthalpy, positron annihilation).", "Measured on Ta (bcc, Im-3m): vacancy formation energy 3.1 eV (quenched resistivity).", "Measured on Ta (phase not stated): vacancy formation energy 2.9 eV (from non-linear high-temperature specific heat, modulation calorimetry)."], "structure": {"cell": {"a": 10.214, "c": 5.301}, "sites": [["Ta", "2a", 0, 0, 0], ["Ta", "4f", 0.3949, 0.3949, 0], ["Ta", "8i", 0.0675, 0.7392, 0], ["Ta", "8i", 0.1282, 0.4654, 0], ["Ta", "8j", 0.181, 0.181, 0.2508]], "relaxed_in": "r²SCAN", "starting_structure": "a calculated one from the Materials Project"}, "ground_state": {"method": "r²SCAN", "program": "dft", "energy_above_hull_meV_per_atom": 0, "magnetic_order": "none"}, "notes_on_the_results": {"notes": ["Of the sites that DFT relaxed, the cheapest is Ta3.", "Relaxing moves the nearest atoms: 12 Ta by between 0.19 Å inwards and 0.11 Å outwards.", "A learned potential (PET-OMat) gave DFT its first guesses, and found no other low minimum by pushing the atoms around this vacancy. Also relaxed: Ta5, 0.23 eV higher (its largest move is Ta's 0.30 Å); Ta1, 0.29 eV higher (its largest move is Ta's 0.25 Å); Ta4, 0.42 eV higher (its largest move is Ta's 0.20 Å). A further site was relaxed only with that potential, which puts Ta2 higher, though it can misrank them."]}, "run_times": {"this_property": ["The learned potential PET-OMat, relaxations of a supercell with a vacancy (59 atoms, 5 defect positions): 27 s on 16 vCPUs (Intel Xeon).", "r²SCAN relaxation in a fixed cell, 6 runs (3×3×3 k-mesh): from 3.7 min (60 atoms, 4 steps) to 15 min (59 atoms, 7 steps) on 16 vCPUs, summing to 45 min.", "r²SCAN single point, 16 runs: from 25 s (30 atoms, 320 k-points) to 14 min (59 atoms, 160 k-points) on 16 vCPUs, summing to 82 min.", "r²SCAN single point (30 atoms, 54 k-points): 22 s on 4 vCPUs (AMD EPYC).", "Together these used 34 vCPU-hours.", "Its runs, timed or not, include those on the perfect crystal, but not any shared ones behind its element's energy."]}}